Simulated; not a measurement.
{"formula": "SrCo3Ge2", "space_group": "P6_3/mmc", "property": "relaxed structure and formation energy", "method": {"name": "r²SCAN", "program": "dft", "known_error": "On magnetic metals in our tests, it missed measured formation enthalpies by 0.08 eV per atom and volumes by 2% on average. Its competing phases and elements may have used any of our builds. Put on one zero, their energies agreed within 0.13 meV per atom in nine of ten, but about one magnetic run in fifty ended in another state."}, "notes": ["A learned potential took the relaxation's first steps, and DFT finished it. No distortion of lower symmetry was looked for, except any that an order of spins or orbitals brings, so the crystal may be unstable against one.", "The hull is built from a list of measured and predicted phases of these elements, in the same method. Most of those were relaxed by a learned potential and then loosely by DFT, which in a few left the potential's cell as it was.", "In our tests the cohesive energies of 22 transition metals missed by 0.4 eV per atom on average, and a compound carries its elements' errors in proportion.", "The states at the Fermi level are averaged over about 0.1 eV.", "A label such as Co1 counts that element's sites, in the structure's order.", "The formation energy is relative to fcc Sr (ferromagnetic in r²SCAN, unlike the real metal; the moments lower that metal by about 8 meV per Sr atom), ferromagnetic fcc Co (lower in r²SCAN than its usual form) and diamond Ge.", "Our list of phases has no other structure of this formula, so none was compared.", "r²SCAN puts the magnetic metals Cr, Fe and Co too low in energy beside many of their compounds, so one that has been made can seem unstable, most of all where that element is among its competing phases. In our tests, the formation energies of CoSb, Co₂P, Zr₂Co, HfCo₂, FeGe, FeSi and Cr₃Si lay about 0.1 to 0.2 eV per atom above measured ones, but those of Pt's alloys with Cr or Fe (CrPt₃, FePt, FePt₃ and Fe₃Pt) lay about as far below.", "r²SCAN can give a metal moments that are too large, or that the real one lacks, and can choose the wrong order."], "values": {"formation_energy_eV_per_atom": -0.259, "energy_above_hull_meV_per_atom": 42, "cohesive_energy_eV_per_atom": 4.21, "band_gap_eV": 0.0, "states_at_fermi_level_per_eV_per_atom": 0.52, "unenhanced_sommerfeld_coefficient_mJ_per_K2_per_mol_of_atoms": 1.22, "density_g_per_cm3": 6.66, "volume_Å3_per_atom": 17.01, "magnetic_order": "antiferromagnetic", "kind_of_order_is_decided_in_this_method": true, "net_moment_μB_per_formula_unit": 0.0, "dimensions_of_bonding": 3, "is_polar": false, "nearest_neighbours_Å": {"Co–Ge": 2.35, "Co–Co": 2.46, "Sr–Ge": 3.14}, "neighbours": {"Sr": "6 Ge at 3.14 Å [trigonal prism]", "Co1": "6 Co at 2.46 Å and 6 Ge at 2.78 Å", "Co2": "4 Ge (1 at 2.35 and 3 at 2.43 Å) and 3 Co at 2.46 Å", "Ge": "7 Co (1 at 2.35, 3 at 2.43 and 3 at 2.78 Å) and 3 Sr at 3.14 Å"}, "shortest_distances_of_other_pairs_Å": {"Sr–Co": 3.65, "Ge–Ge": 3.85}, "lowest_mixture_of_other_formulas": [{"formula": "SrCo2Ge2", "space_group": "I4/mmm", "share_of_atoms": 0.833, "formation_energy_eV_per_atom": -0.362, "structure_is_from": "the Materials Project"}, {"formula": "Co", "share_of_atoms": 0.167}], "energy_above_that_mixture_meV_per_atom": 42}, "structure": {"cell": {"a": 4.017, "c": 14.609}, "sites": [["Sr", "2b", 0, 0, 0.25], ["Co", "2a", 0, 0, 0], ["Co", "4f", "1/3", "2/3", 0.056], ["Ge", "4f", "1/3", "2/3", 0.605]], "relaxed_in": "r²SCAN", "before_relaxation": {"source": "a calculated one from the Alexandria database", "space_group": "P6_3/mmc", "cell": {"a": 4.031, "c": 14.51}, "sites": [["Sr", "2b", 0, 0, 0.25], ["Co", "2a", 0, 0, 0], ["Co", "4f", "1/3", "2/3", 0.0579], ["Ge", "4f", "1/3", "2/3", 0.6038]]}}, "notes_on_the_results": {"notes": ["The relaxed crystal is itself among the listed phases, one built by analogy with a form of SrNi₃Ge₂."]}, "run_times": {"relaxation_and_ground_state": ["The learned potential PET-OMat, first guess at the structure, which DFT may not use (12 atoms): 11 s on 4 vCPUs (AMD EPYC).", "r²SCAN single point, 16 runs (12 atoms): from 14 s (243 k-points, light settings) to 69 s (243 k-points, spin-polarised, light settings) on 4 vCPUs, summing to 12 min.", "r²SCAN single point, 9 runs (spin-polarised): from 11 s (12 atoms, 576 k-points, light settings) to 75 s (48 atoms, 144 k-points, light settings) on 16 vCPUs, summing to 6.6 min.", "r²SCAN relaxation, 2 runs (spin-polarised): 9 s (12 atoms, 243 k-points, 5 steps) and 85 s (24 atoms, 96 k-points, 6 steps) on 16 vCPUs.", "r²SCAN single point (12 atoms, 243 k-points, spin-polarised, light settings): 98 s on 16 vCPUs (AMD EPYC).", "r²SCAN single point with band energies (12 atoms, 576 k-points, bands at 155 k-points, spin-polarised): 64 s on 16 vCPUs (Intel Xeon).", "Together these used 3.7 vCPU-hours."]}}